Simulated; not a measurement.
{"subject": "β-Ga₂O₃ with Ti on 8.33% of the Ga sites (3.2×10²¹ cm⁻³)", "series": ["Dopants on 8.33% of the Ga sites of β-Ga₂O₃ (3.2×10²¹ cm⁻³)", "Ti on Ga in β-Ga₂O₃"], "host": {"name": "β-Ga₂O₃", "space_group": "C2/m", "conventional_vectors_ang": {"a": [12.256, 0.0, 0.005], "b": [0.0, 3.04, 0.0], "c": [-1.389, 0.0, 5.641]}, "about": "Its lattice was relaxed beforehand in our DFT code, with r²SCAN.", "conduction_edge_at": "Γ", "valence_edge_at": "a point 0.70 Å⁻¹ from Γ"}, "cell": {"about": "One neutral dopant in a periodic cell with the undoped lattice, so the dopants form an ordered array, all of them substitutional, with no pairs, clusters or compensating defects. It doesn't show whether so much can be dissolved, or how much of it would be active in a real sample. In particular, one neutral dopant can't form a negative DX centre by taking another's electron.", "formula": "Ga11O18Ti", "nearest_dopants_apart_ang": 5.8, "vectors_ang": [[-1.389, 0.0, 5.641], [6.128, 4.56, 0.002], [-6.128, 4.56, -0.002]]}, "structure": {"method": "r²SCAN in VASP 6.6.1 (our patched build), on a k-mesh of 4×4×4, shifted off Γ, with our own optimiser. PBEsol first relaxed 12 starts with no symmetry in a cell of 60 atoms: the dopant on each of the 2 distinct sites, and on the best one or two, with its neighbours moved out or in, with a bond broken in either of two ways, and shaken. r²SCAN then relaxed the lowest few there, each with the symmetry that it nearly had, and the best once more with no symmetry and a bond stretched. The lowest, and up to three others that might be lower at this concentration, were then relaxed in this cell. A form with less symmetry is taken only if it's lower by about 0.03 eV. In r²SCAN, a dopant whose valence differs from the replaced atom's began with a moment, and unless one is given lost it, or was lower without it. A hybrid's own relaxation, which wasn't run, might trap a carrier that this leaves free.", "site": "Ga 4i, beside 6 O", "point_group": "m", "keeps_the_site's_symmetry": true, "dopant's_move_ang": 0.02, "bonds_ang": ["O 1.951", "O 2.004", "O 2.004", "O 2.044", "O 2.135", "O 2.135"], "moment_bohr_magnetons": 0.98, "the_replaced_atom's_bonds_ang": ["O 1.938", "O 1.945", "O 1.945", "O 2.012", "O 2.073", "O 2.073"], "atoms_near_the_dopant_ang": ["Ti 0.000 0.000 0.000", "O 1.926 0.000 0.317", "O -0.395 1.584 1.163", "O -0.395 -1.583 1.163", "O -1.915 0.000 -0.714", "O 0.153 -1.589 -1.417", "O 0.153 1.589 -1.417"]}, "lattice_strain": {"method": "r²SCAN in VASP 6.6.1 (our patched build): the doped cell's stress, less the undoped cell's and corrected for the plane waves' cutoff and the forces left on its atoms, over the host's stiffness. This is the strain that would free the cell, to first order, averaged over the dopant's orientations. It includes the free carriers' own effect. The bands below are at the undoped lattice, and the gap's further change is the undoped host's under this strain, in r²SCAN.", "known_error": "Against measured lattices, for 17 dopants in Si, Ge, diamond, GaAs, GaSb and two oxides, the median error in the strain over the dopants' density was 0.25 Å³, or 9%, with every sign right, which passed our check. In those oxides, Nb's in SrTiO₃ was 1% too large, and Sn's in In₂O₃ 37% too small. It has no layered host. ", "mean_linear_strain_percent": 0.398, "by_axis_percent": {"along a": 0.186, "along b": 0.716, "normal to a and b": 0.293}, "linear_strain_over_the_dopants'_density_ang3": 1.26, "gap's_further_change_eV": -0.093}, "bands": {"method": "Each method is a self-consistent run in VASP 6.6.1 (our patched build) on the structure above, with a Gaussian smearing of 0.08 eV and no spin–orbit coupling. Our own script unfolds its orbitals by projecting them on the host's Bloch states. A doped cell's band edge is where most of the weight of the host's edge state has gone, so the dopant's own states may lie in the gap beyond it. Where the dopant splits degenerate states, an edge or valley is the mean of those that fold onto one k-point of the cell. Changes are from the same cell with no dopant, and an edge's own shift is against the mean potential at the cores of the host's atoms beyond the dopant's neighbours. A share on an atom is that of the weight within all the atoms' spheres. Carriers count as free where over half of their orbital (or 35%, if that gives a whole number of them) lies on the host's few states nearest the edge, or nearly all on its nearest dozen, and the edge itself holds some. Two filled orbitals that share one such state evenly count as one. The plane waves reach 430 eV, with the PAW files Ga_d_GW, O_GW and Ti_sv. The undoped host's Fermi surface for that many carriers comes from fine k-meshes of its primitive cell, in the same method, at 0 K, and gives the rigid bands' values. The unfolded band's shift and slope at one pair of k-points then give the values with the dopant, and those with the same carriers in a uniform background in its place. Those points lie away from the array's Bragg planes, on HSE06's surface for the nearest of 0.5, 1, 2 or 3 carriers in the cell. An ordered array also slows an orbital just by mixing in the host's states that it folds nearby, as a random alloy wouldn't. So the slope is divided by that which the same mixture of up to 14 of the nearest would have in the rigid bands. The Fermi level and the edges keep the array's repulsion between those states, except among nearly level ones, whose mean is taken. The optical mass is ne²/ε₀ωp², with ωp unscreened, so a measured plasma edge lies lower by about √ε∞. It has no enhancement by phonons. None of these functionals has the carriers' dynamical screening, which narrows a real doped crystal's gap, and only the hybrid has part of their exchange. The absorption edge is the lowest vertical transition that the carriers don't block, whether or not it's allowed, with no excitons or band tails. The band that holds no carriers is taken to shift as its edge does. Levels are from the doped cell's valence edge, and their ranges are over the k-points that were run. The dopant's own are the states with over a quarter of their weight on it, within the energies that were looked at. For these levels, an edge that isn't well defined is taken as the undoped cell's, aligned by the potential at the cores, or, in a cell with no free carriers or partly filled band, as its lowest empty level, if that is higher.", "known_error": "The masses missed our check against measured plasma energies: for 10 pairs of host and dopant, HSE06's median error was 32%, and the meta-GGAs' 19 to 34%. In HSE06, Mo in In₂O₃ got no mass, and counts as a miss. P in Ge was within 1%, Sn in In₂O₃ about 10% too light, C in GaAs 45% too heavy, and Nb in SrTiO₃ 65% too light. Two labs' masses for Al in ZnO themselves differ by a factor of 1.8. The rise of the absorption edge, or of the Fermi level over the valence edge, missed our check: for 10 donors in oxides and GaN, HSE06's was always above the measured one, by a median of 0.24 eV, or 82%, and the meta-GGAs' by 0.23 to 0.29 eV. It had the right order in 39 of the 41 pairs of one lab's samples that differ by over 0.05 eV. The gap's narrowing by carriers missed our check: for Si in β-Ga₂O₃ and Zn in GaAs, HSE06 gave only about 12% of that inferred from measurements, and the meta-GGAs about 5%. Which of a dopant's carriers are bound, and its own levels, weren't checked against measurements, and one dopant in a cell can't be a mixture of charge states. Mo on 6.25% of In₂O₃'s In sites has no free electrons here in HSE06, though measured Mo-doped films have 2 to 5×10²⁰ cm⁻³. In our tests on F in ZnO and Al in Si, a cutoff of 620 eV with finer grids moved the meta-GGAs' change of gap, Fermi level and mass by at most 1%. For Al in 54 atoms of Si, a finer k-mesh moved HSE06's by 3%, 1% and under 1%. The array's shape matters. For 147 dopants in two shapes of cell, scaled to one concentration, r²SCAN's change of gap differed by a median of 0.012 eV (28% of it), and for one in ten by over 0.04 eV, or more than its own size. Between two shapes of cell, for 120 donors and acceptors in r²SCAN, the dopant's effect on the Fermi level differed by a median of 0.006 eV (2% of its depth), and for one in ten by over 0.04 eV (9%). Its effect on the mass differed by under 4% of the mass for nine in ten. ", "HSE06, a screened hybrid": {"k_mesh": "3×3×3, through Γ", "spin": "It was started with a moment, and the array's moments are all parallel. An edge's level is the two spins' mean.", "outcome": "It gives no free carriers.", "moment_bohr_magnetons": {"cell": 1.0, "in_the_dopant's_sphere": 0.89, "in_its_neighbours'": -0.03}, "undoped_gap_eV": 4.151, "gap_change_eV": 0.284, "conduction_edge": {"shift_eV": 0.256, "weight_kept_percent": 93, "on_the_dopant_percent": 1.4, "minority_spin_over_majority_eV": 0.005}, "valence_edge": {"shift_eV": -0.029, "weight_kept_percent": 98, "on_the_dopant_percent": 0.2, "minority_spin_over_majority_eV": -0.005}, "gap_between_the_cell's_filled_and_empty_bands_at_the_k_points_run_eV": 1.38, "impurity_bands_in_the_gap": [{"spin": "majority", "mean_eV": 2.99, "range_eV": [2.89, 3.05], "filled_percent": 100, "on_the_dopant_percent": 88, "on_its_neighbours_percent": 6, "can_hold_electrons": 1}], "dopant's_own_levels": [{"shell": "d", "lies": "in the gap", "spin": "majority", "mean_eV": 2.99, "range_eV": [2.89, 3.03], "filled_percent": 100, "on_the_dopant_percent": 88}, {"shell": "d", "lies": "in the conduction band", "spin": "majority", "mean_eV": 6.32, "range_eV": [6.07, 6.62], "filled_percent": 0, "on_the_dopant_percent": 79}, {"shell": "d", "lies": "in the conduction band", "spin": "minority", "mean_eV": 6.82, "range_eV": [6.52, 7.02], "filled_percent": 0, "on_the_dopant_percent": 77}, {"shell": "d", "lies": "in the conduction band", "spin": "minority", "mean_eV": 7.54, "range_eV": [7.41, 7.81], "filled_percent": 0, "on_the_dopant_percent": 62}], "energies_looked_at_eV": [-1.2, 7.9], "notes": ["The cell's own gap is narrower than that between these edges, since other states lie between them."]}, "r²SCAN, a meta-GGA": {"k_mesh": "6×6×6, shifted off Γ", "spin": "It was started with a moment, and the array's moments are all parallel. An edge's level is the two spins' mean.", "outcome": "States that aren't host-like lie at the Fermi level and pin it, so each dopant gives about 0.03 free electrons to the host's conduction band, or 9.5×10¹⁹ cm⁻³. That is our estimate of what the band holds once it has one Fermi level with those states, whose own levels are held fixed. The run's coarse k-mesh counts 0.04. It's more sensitive still to the dopant's bonds, which are r²SCAN's in every method. ", "moment_bohr_magnetons": {"cell": 0.95, "in_the_dopant's_sphere": 0.84, "in_its_neighbours'": -0.03}, "undoped_gap_eV": 2.965, "gap_change_eV": 0.266, "conduction_edge": {"shift_eV": 0.217, "weight_kept_percent": 66, "on_the_dopant_percent": 16.0, "split_in_the_majority_spin_between": [{"shift_eV": 0.181, "weight_percent": 66}, {"shift_eV": 0.373, "weight_percent": 28}], "minority_spin_over_majority_eV": 0.072}, "valence_edge": {"shift_eV": -0.049, "weight_kept_percent": 98, "on_the_dopant_percent": 0.2, "minority_spin_over_majority_eV": -0.003}, "free_electrons": {"with_the_dopant": {"fermi_level_above_the_conduction_edge_eV": 0.273, "fermi_level_above_the_valence_edge_eV": 3.504, "absorption_edge's_rise_eV": 0.538}, "undoped_with_rigid_bands": {"fermi_level_above_the_conduction_edge_eV": 0.275, "absorption_edge's_rise_eV": 0.274, "optical_mass_in_electron_masses": 0.298, "optical_mass_by_axis": {"along a": 0.301, "along b": 0.301, "normal to a and b": 0.29}, "unscreened_plasma_energy_eV": 0.664, "states_at_the_fermi_level_per_eV_cm3": 5.6e+20}, "rigid_bands'_change_with_spin_orbit_coupling": {"fermi_level's_depth_eV": 0.0, "optical_mass_percent": 0}}, "dopant's_own_levels": [{"shell": "d", "lies": "in the conduction band", "spin": "majority", "mean_eV": 3.41, "range_eV": [3.28, 3.48], "filled_percent": 96, "on_the_dopant_percent": 88}, {"shell": "d", "lies": "in the conduction band", "spin": "majority", "mean_eV": 4.57, "range_eV": [4.29, 4.9], "filled_percent": 0, "on_the_dopant_percent": 82}, {"shell": "d", "lies": "in the conduction band", "spin": "minority", "mean_eV": 5.96, "range_eV": [4.91, 8.22], "filled_percent": 0, "on_the_dopant_percent": 65}], "energies_looked_at_eV": [-1.2, 6.7], "notes": ["We couldn't follow the unfolded band at the sampled k-points, where the dopant mixes strongly with it or another band crosses it, so it's given no mass, and its Fermi level takes the host's band as rigid beyond the edge."]}, "TASK, a meta-GGA made for band gaps": {"k_mesh": "6×6×6, shifted off Γ", "spin": "It was started with a moment, and the array's moments are all parallel. An edge's level is the two spins' mean.", "outcome": "It gives no free carriers.", "moment_bohr_magnetons": {"cell": 1.0, "in_the_dopant's_sphere": 0.93, "in_its_neighbours'": -0.09}, "undoped_gap_eV": 4.06, "gap_change_eV": 0.301, "conduction_edge": {"shift_eV": 0.259, "weight_kept_percent": 90, "on_the_dopant_percent": 2.6, "minority_spin_over_majority_eV": 0.023}, "valence_edge": {"shift_eV": -0.043, "weight_kept_percent": 98, "on_the_dopant_percent": 0.2, "minority_spin_over_majority_eV": -0.012}, "gap_between_the_cell's_filled_and_empty_bands_at_the_k_points_run_eV": 0.402, "impurity_bands_in_the_gap": [{"spin": "majority", "mean_eV": 3.88, "range_eV": [3.79, 3.95], "filled_percent": 100, "on_the_dopant_percent": 89, "on_its_neighbours_percent": 5, "can_hold_electrons": 1}], "dopant's_own_levels": [{"shell": "d", "lies": "in the gap", "spin": "majority", "mean_eV": 3.88, "range_eV": [3.8, 3.95], "filled_percent": 100, "on_the_dopant_percent": 89}, {"shell": "d", "lies": "in the conduction band", "spin": "majority", "mean_eV": 5.06, "range_eV": [4.9, 5.25], "filled_percent": 0, "on_the_dopant_percent": 87}, {"shell": "d", "lies": "in the conduction band", "spin": "minority", "mean_eV": 6.03, "range_eV": [5.69, 6.33], "filled_percent": 0, "on_the_dopant_percent": 83}, {"shell": "d", "lies": "in the conduction band", "spin": "majority", "mean_eV": 7.1, "range_eV": [6.16, 7.87], "filled_percent": 0, "on_the_dopant_percent": 55}, {"shell": "d", "lies": "in the conduction band", "spin": "minority", "mean_eV": 7.5, "range_eV": [6.64, 8.95], "filled_percent": 0, "on_the_dopant_percent": 56}], "energies_looked_at_eV": [-1.2, 7.9], "notes": ["The cell's own gap is narrower than that between these edges, since other states lie between them."]}, "LAK, a meta-GGA made for gaps and bonding": {"k_mesh": "6×6×6, shifted off Γ", "spin": "It was started with a moment, and the array's moments are all parallel. An edge's level is the two spins' mean.", "outcome": "It gives no free carriers.", "moment_bohr_magnetons": {"cell": 0.99, "in_the_dopant's_sphere": 0.87, "in_its_neighbours'": -0.02}, "undoped_gap_eV": 3.246, "conduction_edge": {"note": "It isn't well defined, since the dopant spreads its weight over levels that lie well apart.", "split_in_the_majority_spin_between": [{"shift_eV": 0.078, "weight_percent": 24}, {"shift_eV": 0.294, "weight_percent": 69}]}, "valence_edge": {"shift_eV": -0.04, "weight_kept_percent": 98, "on_the_dopant_percent": 0.2, "minority_spin_over_majority_eV": -0.002}, "gap_between_the_cell's_filled_and_empty_bands_at_the_k_points_run_eV": -0.013, "conduction_band_at_the_level_that_one_electron_for_each_dopant_would_reach": {"slope_over_the_undoped_band's": 0.87, "with_only_the_seven_nearest_put_down_to_the_array": 0.86, "with_the_array's_own_slowing": 0.83, "weight_kept_percent": 76, "on_the_dopant_percent": 14.0, "mostly_in_its_shell": "d", "on_the_replaced_atom_when_undoped_percent": 4.0}, "impurity_bands_in_the_gap": [{"spin": "majority", "mean_eV": 3.49, "range_eV": [3.36, 3.56], "filled_percent": 100, "on_the_dopant_percent": 89, "on_its_neighbours_percent": 5, "can_hold_electrons": 1}], "dopant's_own_levels": [{"shell": "d", "lies": "in the gap", "spin": "majority", "mean_eV": 3.49, "range_eV": [3.39, 3.56], "filled_percent": 100, "on_the_dopant_percent": 89}, {"shell": "d", "lies": "in the conduction band", "spin": "majority", "mean_eV": 4.85, "range_eV": [4.57, 5.16], "filled_percent": 0, "on_the_dopant_percent": 83}, {"shell": "d", "lies": "in the conduction band", "spin": "minority", "mean_eV": 6.32, "range_eV": [5.21, 8.51], "filled_percent": 0, "on_the_dopant_percent": 65}], "energies_looked_at_eV": [-1.2, 7.0], "notes": ["The cell's own gap is negative, as its filled and empty bands overlap."]}, "agreement": "The methods disagree on the number of free carriers. At the undoped lattice the gap widens in HSE06, r²SCAN and TASK."}, "run_times": ["PBEsol relaxation of a doped cell in VASP, 12 runs (60 atoms): 396 to 1,672 s each on 8 vCPUs (AMD EPYC, Intel Xeon).", "r²SCAN relaxation of a doped cell in VASP, 11 runs (30 to 60 atoms): 632 to 3,078 s each on 32 vCPUs (AMD EPYC, Intel Xeon).", "r²SCAN stress of the doped cell in VASP (30 atoms): 1,600 s on 32 vCPUs (AMD EPYC).", "r²SCAN stress of the undoped cell in VASP (30 atoms): 1,010 s on 16 vCPUs (AMD EPYC).", "r²SCAN bands of the doped cell in VASP (30 atoms): 1,194 s on 32 vCPUs (AMD EPYC).", "r²SCAN bands of the undoped cell in VASP (30 atoms): 907 s on 16 vCPUs (AMD EPYC).", "TASK bands of the doped cell in VASP (30 atoms): 2,146 s on 32 vCPUs (AMD EPYC).", "TASK bands of the undoped cell in VASP (30 atoms): 1,101 s on 16 vCPUs (AMD EPYC).", "LAK bands of the doped cell in VASP (30 atoms): 733 s on 32 vCPUs (AMD EPYC).", "LAK bands of the undoped cell in VASP (30 atoms): 1,104 s on 16 vCPUs (AMD EPYC).", "HSE06 bands of the doped cell in VASP (30 atoms): 4,645 s on 32 vCPUs (AMD EPYC).", "HSE06 bands of the undoped cell in VASP (30 atoms): 2,550 s on 32 vCPUs (AMD EPYC)."]}